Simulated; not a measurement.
{"formula": "Y8Al", "space_group": "I4/mmm", "property": "magnetic moments under pressure", "method": {"name": "r²SCAN, from cells of slightly less and more volume with the shape and atoms relaxed, at 0 K", "program": "dft", "known_error": "In our tests of r²SCAN on three strongly magnetic metals, the net moment's fall with pressure was within 12% of the measured one in two of them, but three times too small in YFe₂, and in 29 crystals whose d ln m/d ln V was 1 or more, another meta-GGA found no magnetic order in half, and typically differed by a factor of two in the rest."}, "caution": "The crystal's structure or ground state is in some doubt; see the notes after the results.", "structure": {"cell": {"a": 10.766, "c": 4.832}, "sites": [["Y", "8h", 0.3414, 0.3414, 0], ["Y", "8i", 0.3307, 0, 0], ["Al", "2a", 0, 0, 0]], "relaxed_in": "r²SCAN", "starting_structure": "a calculated one from the Alexandria database"}, "values": {"log_moment_slope_with_log_volume": 1.5, "hydrostatic_bulk_modulus_GPa": 40.6}, "ground_state": {"method": "r²SCAN", "program": "dft", "energy_above_hull_meV_per_atom": 108, "magnetic_order": "antiferromagnetic", "kind_of_order_is_decided_in_this_method": false}, "notes_on_the_results": {"notes": ["With 2% less and more volume (steps of 0.02 in ln V), and the shape and atoms relaxed, in the same magnetic order, the pressure changes by +0.83 and −0.79 GPa, which is a bulk modulus of 40.6 GPa. Each 1% of volume changes a by 0.35% and c by 0.31%.", "The integral of the spin density's size, which is 0.50 μB per atom, changes by −3.20% when squeezed and by +2.79% when stretched, so d ln m/d ln V is 1.50.", "The remaining notes are on the crystal's structure and ground state.", "The magnetic order is undecided, since the lowest states are too close to rank with confidence. DFT often gives a metal weak moments that the real one lacks, so this one's may not be real.", "In its magnetic order, a distortion strains the crystal by up to 0.2% and shifts atoms by up to 0.01 Å, which is averaged out in the structure that is given."]}, "run_times": {"this_property": ["r²SCAN relaxation in a fixed cell, 9 runs (18 atoms, 175 k-points, spin-polarised): from 2.1 min (1 step) to 7.8 min (3 steps) on 16 vCPUs, summing to 33 min."]}}